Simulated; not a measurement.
{"formula": "CaNi", "space_group": "P6_3/mmc", "property": "magnetic moments under pressure", "method": {"name": "r²SCAN+rVV10, from cells of slightly less and more volume with the shape and atoms relaxed, at 0 K", "program": "dft", "known_error": "In our tests of r²SCAN on three strongly magnetic metals, the net moment's fall with pressure was within 12% of the measured one in two of them, but three times too small in YFe₂, and in 29 crystals whose d ln m/d ln V was 1 or more, another meta-GGA found no magnetic order in half, and typically differed by a factor of two in the rest."}, "notes": ["Its molecules, chains or layers are only weakly bound to one another, so the modulus, and any slope per GPa, is rough."], "caution": "The crystal's structure or ground state is in some doubt; see the notes after the results.", "values": {"log_moment_slope_with_log_volume": 7.31, "hydrostatic_bulk_modulus_GPa": 33.2}, "structure": {"cell": {"a": 3.918, "c": 14.636}, "sites": [["Ca", "4f", "1/3", "2/3", 0.6209], ["Ni", "2b", 0, 0, 0.25], ["Ni", "2c", "1/3", "2/3", 0.25]], "relaxed_in": "r²SCAN+rVV10", "starting_structure": "a calculated one from the Alexandria database"}, "ground_state": {"method": "r²SCAN+rVV10", "program": "dft", "energy_above_hull_meV_per_atom": 7, "magnetic_order": "ferromagnetic", "kind_of_order_is_decided_in_this_method": false}, "notes_on_the_results": {"notes": ["With 2% less and more volume (steps of 0.02 in ln V), and the shape and atoms relaxed, in the same magnetic order, the pressure changes by +0.70 and −0.62 GPa, which is a bulk modulus of 33.2 GPa. Each 1% of volume changes a by 0.22% and c by 0.56%.", "The integral of the spin density's size, which is 0.10 μB per atom, changes by −14.33% when squeezed and by +14.92% when stretched, so d ln m/d ln V is 7.31. The net moment changes by −0.015 and +0.015 μB per formula unit.", "The remaining notes are on the crystal's structure and ground state.", "The magnetic order is undecided, since the lowest states are too close to rank with confidence. DFT often gives a metal weak moments that the real one lacks, so this one's may not be real."]}, "run_times": {"this_property": ["r²SCAN+rVV10 relaxation in a fixed cell, 5 runs (8 atoms, 676 k-points, spin-polarised): from 21 s (1 step) to 52 s (3 steps) on 16 vCPUs (Intel Xeon), summing to 3.1 min."]}}